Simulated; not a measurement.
{"title": "On amorphous HfO₂ with 6.7 F per nm², B(CH₃)₃ hands one CH₃ to one Hf atom, and leaves with one of the surface's halogen atoms", "sort": "barrier of a ligand exchange", "process": "A model of a step in thermal atomic layer etching. Materials and reagents are varied systematically, so this pair needn't be a known or workable etch.", "equation": "F* + B(CH₃)₃ → CH₃* + BF(CH₃)₂", "notation": "A star marks what is bound to the surface. Each gas is the one written molecule, though some would condense or form dimers, as those of Al and Ga do strongly.", "surface": "amorphous HfO₂ with 6.7 F per nm². The reacting atom is one of the top Hf atoms, chosen for its bonds to F. It starts with 5 F and 1 O as neighbours, of which 1 F is terminal. Only paths that hand the ligand to that atom were searched. A deeper search found a form 0.21 eV lower in r²SCAN+rVV10, from which no path was sought.", "series": [{"series": "On fluorides and fluorinated surfaces, B(CH₃)₃ hands one CH₃ to a metal atom, and leaves with one of the surface's halogen atoms", "what_changes": "the surface", "here": "amorphous HfO₂ with 6.7 F per nm²"}, {"series": "On amorphous HfO₂ with 6.7 F per nm², a reagent hands one CH₃ to one Hf atom, and leaves with one of the surface's halogen atoms", "what_changes": "the reagent", "here": "B(CH₃)₃"}, {"series": "On amorphous HfO₂ with 6.7 F per nm², M(CH₃)₃ hands one CH₃ to one Hf atom, and leaves with one of the surface's halogen atoms", "what_changes": "the central atom M", "here": "B"}, {"series": "On amorphous HfO₂ with 6.7 F per nm², BL₃ hands one L to one Hf atom, and leaves with one of the surface's halogen atoms", "what_changes": "the ligand L", "here": "CH₃"}], "method": {"slab": "The slab was cut from a glass that the learned potential PET-MAD-S 1.6 quenched from the melt, and that r²SCAN+rVV10 relaxed to zero stress. Its lower part is held, and carries three split water molecules. That potential placed the water, and annealed the slab, and r²SCAN+rVV10 then chose among several forms. The top's F atoms took the places of the hydroxyls from four split water molecules. For this record DFT relaxed all but the 49 held atoms of the slab's 97 (Hf₂₈H₆O₅₅F₈), in a periodic cell of 11.05 by 10.82 Å at 92° (1.19 nm²) that is 27.5 Å high.", "dft": "Plane-wave PAW DFT, with a cutoff of 570 eV (around which the plane waves fade out), the Γ point alone, Gaussian smearing of 0.02 eV and a dipole correction. Each gas is one molecule in a box, at the same cutoff. Structures were converged on r²SCAN+rVV10's own forces, to 0.03 eV/Å unless a doubt says otherwise, by our optimiser, in which a learned potential only chooses the next point. Each energy is then a single point with a search for lower electronic states, magnetic ones included. The values in HSE06-D3(BJ), rev-vdW-DF2, RPBE and ωB97M-V are such single points on r²SCAN+rVV10's structures, and not those methods' own minima or saddles. RPBE has no dispersion term, so can put a state that dispersion binds, as it does a large adsorbed molecule, far too high.", "search": "Paths were searched with the potential PET-MAD (PET-MAD-S 1.6, learned from r²SCAN without spin), with D3(BJ) added. From 33 choices of reacting atoms it relaxed 256 poses with the bonds half made, tried to climb from 34 of them to saddles, and drove the bonds from 20 other starts, and found 34 paths, repeats included. The choices were of these sorts: B goes to a terminal F of the same Hf atom; B goes to a bridging F of the same Hf atom; B goes to a bridging F that isn't bonded to that Hf atom. 2 of the lowest paths were then tried in DFT. The record gives one that runs downhill from the gas if there is one, and otherwise the lowest, preferring those without side reactions. Each saddle has a negative curvature in DFT, and was followed down on both sides. A lower path, or another reaction altogether, may exist. Any barrier between the gas and the path's start wasn't searched for in DFT. Where a path's products lie above its saddle, it was ranked mostly by their energy in the potential. The chosen path began with the reagent's centre already on the anion, so DFT also sought the way there, by drawing that bond apart. The given path starts with the steps that it found. The potential also searched for deeper bound states, from about 30 starts in which the ligand had already passed. By the potential, none was deep enough for its rise to the products to exceed the path's largest.", "zero_point_terms": "They are harmonic, from the vibrations of 20 atoms at and around the reacting bonds, with all the others held.", "warnings": "The optimiser's points go through the program's interface for dynamics, which can warn of a trajectory's energy whenever the search jumps to an unrelated structure. A real change of electronic state at a given structure shows against its single point, and is then listed as a doubt."}, "known_errors": ["This sort missed our check against the temperatures at which chlorosilanes begin to exchange Cl for F on fluoride powders, which tests only an order. Over 14 cases, the path's highest point over the free reagent in r²SCAN+rVV10 put 16 of 22 like pairs (73%) in the measured order, where the mark was 75% and chance gives 50%. No other reagent or sort of surface was tested. Si(CH₃)₄, which doesn't react, lay above SiCl₄ on 5 of the 5 fluorides that have both values, where the mark was 5 of 6. No single step's measured barrier was found.", "A search with twice the effort and another seed led DFT to a highest saddle or a product over 0.1 eV lower in 8 of 28 repeated cases (by up to 1.19 eV), and to another sort of outcome in 3. On bare oxides alone, it found a lower one in 4 of 7. A finer k-mesh changed 14 cases' energies by 0.003 eV on average (0.4% of their mean size), and by at most 0.01.", "Molecules and crystals passed our check of the changes between like cases, against measured or tabulated enthalpies, which include the vibrations that these energies lack. r²SCAN+rVV10's mean errors, with their shares of the enthalpies' mean size, were 0.17 eV (5%) for 19 sublimations of halides, 0.10 eV (9%) for 13 gaseous dimers and adducts, 0.31 eV (33%) for 9 gas reactions that each exchange two to four F for Cl (half of it from InF₃ alone) and 0.33 eV (35%) for 4 reactions that form gaseous acetylacetonates. In the first two groups its values mostly lie above the enthalpies. On r²SCAN+rVV10's structures the four shares were 4, 8, 50 and 52% in HSE06-D3(BJ); 11, 10, 39 and 46% in rev-vdW-DF2; 43, 42, 41 and 53% in RPBE; 4, 5, 35 and 24% in ωB97M-V.", "Energies are electronic ones, extrapolated to no smearing, with no zero-point, thermal or entropy terms and no spin–orbit coupling. They hold for this slab and coverage, and the slab's size wasn't varied for this case."], "doubts": ["This is one patch of 1.2 nm² of one glass, whose sites differ from each other and from other patches'."], "reacting_bonds": {"site_and_mechanism": "B goes to a terminal F of the same Hf atom", "bonds_to_form": ["C103–Hf55", "B98–F97"], "bonds_to_break": ["B98–C103"], "bonds_free_to_break_or_stay": ["F97–Hf55"]}, "outcome": "Two saddles were found on the path. The step's largest rise is from the adsorbed complex to the products apart.", "values": [{"quantity": "barrier", "definition": "The energy of saddle 2 less that of the adsorbed complex. It's the path's largest rise from a minimum to a later saddle. The path itself starts 0.13 eV above the latter, and no barrier between those two was calculated.", "eV": {"r²SCAN+rVV10": 1.01, "HSE06-D3(BJ)": 1.07, "rev-vdW-DF2": 0.93, "RPBE": 0.54, "ωB97M-V": 0.97}, "agreement": "The slab's 4 methods with dispersion span 0.14 eV, or 14% of r²SCAN+rVV10's value.", "zero_point_term_to_add_eV": {"r²SCAN+rVV10": -0.04}}, {"quantity": "saddle's energy from the gas", "definition": "The energy of saddle 2 less that of the reactants apart. It's negative where the saddle lies below the gas's level.", "eV": {"r²SCAN+rVV10": 0.31, "HSE06-D3(BJ)": 0.38, "rev-vdW-DF2": 0.47, "RPBE": 1.14, "ωB97M-V": 0.29}, "agreement": "The slab's 4 methods with dispersion agree on the sign, and span 0.18 eV, or 58% of r²SCAN+rVV10's value. RPBE, without dispersion, has the same sign as r²SCAN+rVV10.", "zero_point_term_to_add_eV": {"r²SCAN+rVV10": 0.05}}, {"quantity": "reverse barrier", "definition": "The energy of saddle 2 less that of the path's end. It's the largest such rise on the way back from the path's end.", "eV": {"r²SCAN+rVV10": 0.12, "HSE06-D3(BJ)": 0.17, "rev-vdW-DF2": 0.15, "RPBE": 0.23, "ωB97M-V": 0.15}, "agreement": "The slab's 4 methods with dispersion span 0.05 eV, or 42% of r²SCAN+rVV10's value.", "zero_point_term_to_add_eV": {"r²SCAN+rVV10": 0.03}}, {"quantity": "largest rise", "definition": "Each method's own largest rise from one state to a later one, between the reactants and the products, among the states that it calculated. In r²SCAN+rVV10 it's from the adsorbed complex to the products apart.", "eV": {"r²SCAN+rVV10": 1.4, "HSE06-D3(BJ)": 1.34, "rev-vdW-DF2": 1.16, "RPBE": 1.14, "ωB97M-V": 1.35}, "agreement": "The slab's 4 methods with dispersion span 0.24 eV, or 17% of r²SCAN+rVV10's value.", "zero_point_term_to_add_eV": {"r²SCAN+rVV10": -0.1}}, {"quantity": "adsorption energy", "definition": "The energy of the adsorbed complex less that of the reactants apart. It's negative where the gas binds. That state is a chemically bound adduct, with B98–F77 formed. Only places near the reacting sites were searched.", "eV": {"r²SCAN+rVV10": -0.7, "HSE06-D3(BJ)": -0.69, "rev-vdW-DF2": -0.46, "RPBE": 0.6, "ωB97M-V": -0.68}, "agreement": "The slab's 4 methods with dispersion agree on the sign, and span 0.24 eV, or 34% of r²SCAN+rVV10's value. RPBE, without dispersion, has the opposite sign to r²SCAN+rVV10.", "zero_point_term_to_add_eV": {"r²SCAN+rVV10": 0.09}}, {"quantity": "reaction energy", "definition": "The energy of the products apart less that of the reactants apart. It's negative where the step releases energy. The surface after was relaxed from this path's end, and may not be in its lowest form.", "eV": {"r²SCAN+rVV10": 0.7, "HSE06-D3(BJ)": 0.65, "rev-vdW-DF2": 0.7, "RPBE": 0.76, "ωB97M-V": 0.66}, "agreement": "The slab's 4 methods with dispersion agree on the sign, and span 0.05 eV, or 7% of r²SCAN+rVV10's value. RPBE, without dispersion, has the same sign as r²SCAN+rVV10.", "zero_point_term_to_add_eV": {"r²SCAN+rVV10": -0.02}}, {"quantity": "reaction energy before anything leaves", "definition": "The energy of the path's end less that of the reactants apart.", "eV": {"r²SCAN+rVV10": 0.19, "HSE06-D3(BJ)": 0.2, "rev-vdW-DF2": 0.32, "RPBE": 0.91, "ωB97M-V": 0.14}, "agreement": "The slab's 4 methods with dispersion agree on the sign, and span 0.18 eV, or 95% of r²SCAN+rVV10's value. RPBE, without dispersion, has the same sign as r²SCAN+rVV10.", "zero_point_term_to_add_eV": {"r²SCAN+rVV10": 0.02}}, {"quantity": "desorption energy of what leaves", "definition": "The energy of the products apart less that of the path's end. It includes the surface's relaxation afterwards, and no barrier to it was searched for.", "eV": {"r²SCAN+rVV10": 0.51, "HSE06-D3(BJ)": 0.45, "rev-vdW-DF2": 0.37, "RPBE": -0.14, "ωB97M-V": 0.52}, "agreement": "The slab's 4 methods with dispersion agree on the sign, and span 0.15 eV, or 29% of r²SCAN+rVV10's value. RPBE, without dispersion, has the opposite sign to r²SCAN+rVV10.", "zero_point_term_to_add_eV": {"r²SCAN+rVV10": -0.04}}, {"quantity": "reaction energy once the surface has settled", "definition": "The same equation's energy, with the surface after in the lowest form that a separate search found for the ligand on that atom. It was relaxed by DFT, at a cutoff of 570 eV throughout, and no path to it was calculated. This record's doubts don't cover that form. It counts from the lower form of the starting surface, and not from the path's own. Any moves count from a rebuilt surface, 0.21 eV below the prepared one in r²SCAN+rVV10, in which the Hf atom has 5 F and 1 O as neighbours. An O and an F beside that atom have traded sites.", "eV": {"r²SCAN+rVV10": 0.74, "rev-vdW-DF2": 0.75, "RPBE": 0.79, "HSE06-D3(BJ)": 0.69, "ωB97M-V": 0.69}, "agreement": "The slab's 4 methods with dispersion agree on the sign, and span 0.06 eV, or 8% of r²SCAN+rVV10's value. RPBE, without dispersion, has the same sign as r²SCAN+rVV10."}], "rate_constants": {"about": "log₁₀ of rates in s⁻¹ over one saddle at one site, by harmonic transition-state theory. Each takes its method's energies, and r²SCAN+rVV10's quantum vibrations of the atoms that the zero-point terms cover, with those under 50 cm⁻¹ raised to that. The spread is that of the methods with dispersion. It isn't the whole error, since tunnelling, other paths, anharmonic motion and the other atoms' entropy are left out. None is given where a barrier is too low for the theory, or from a molecule that the method binds by under 3kT. They haven't been checked against measurements, and aren't rates of growth or etching.", "tables": [{"of": "From the gas over saddle 2. It's for a free site and an ideal gas at 1 Torr, and holds while adsorbed molecules mostly desorb again. None is given where they would mostly fill the site. The products lie above this saddle, so the whole step can be far slower.", "rates": [{"celsius": 150, "log10_per_second": {"r²SCAN+rVV10": -4.8, "HSE06-D3(BJ)": -5.6, "rev-vdW-DF2": -6.7, "RPBE": -14.7, "ωB97M-V": -4.5}, "spread_in_decades": 2.2}, {"celsius": 250, "log10_per_second": {"r²SCAN+rVV10": -3.9, "HSE06-D3(BJ)": -4.6, "rev-vdW-DF2": -5.4, "RPBE": -11.9, "ωB97M-V": -3.7}, "spread_in_decades": 1.7}, {"celsius": 350, "log10_per_second": {"r²SCAN+rVV10": -3.3, "HSE06-D3(BJ)": -3.8, "rev-vdW-DF2": -4.6, "RPBE": -10.0, "ωB97M-V": -3.1}, "spread_in_decades": 1.5}]}, {"of": "From the adsorbed complex over saddle 2. The molecule can desorb instead, so this doesn't rank gases by how readily they react. The products lie above this saddle, so the whole step can be far slower.", "rates": [{"celsius": 150, "log10_per_second": {"r²SCAN+rVV10": 1.4, "HSE06-D3(BJ)": 0.7, "rev-vdW-DF2": 2.3, "RPBE": null, "ωB97M-V": 1.9}, "spread_in_decades": 1.6}, {"celsius": 250, "log10_per_second": {"r²SCAN+rVV10": 3.7, "HSE06-D3(BJ)": 3.1, "rev-vdW-DF2": 4.4, "RPBE": null, "ωB97M-V": 4.0}, "spread_in_decades": 1.3}, {"celsius": 350, "log10_per_second": {"r²SCAN+rVV10": 5.2, "HSE06-D3(BJ)": 4.8, "rev-vdW-DF2": 5.8, "RPBE": null, "ωB97M-V": 5.5}, "spread_in_decades": 1.0}]}, {"of": "Backwards from the path's end over saddle 2. The molecule can desorb instead, so this doesn't rank gases by how readily they react.", "rates": [{"celsius": 150, "log10_per_second": {"r²SCAN+rVV10": 9.4, "HSE06-D3(BJ)": 8.8, "rev-vdW-DF2": 9.1, "RPBE": null, "ωB97M-V": 9.1}, "spread_in_decades": 0.6}, {"celsius": 250, "log10_per_second": {"r²SCAN+rVV10": 9.7, "HSE06-D3(BJ)": 9.2, "rev-vdW-DF2": 9.5, "RPBE": null, "ωB97M-V": 9.5}, "spread_in_decades": 0.5}, {"celsius": 350, "log10_per_second": {"r²SCAN+rVV10": 9.9, "HSE06-D3(BJ)": 9.5, "rev-vdW-DF2": 9.7, "RPBE": null, "ωB97M-V": 9.7}, "spread_in_decades": 0.4}]}]}, "notes": ["The potential also found a route to the products apart with no saddle, whose top it puts at +0.6 eV, so the gas may be able to leave without crossing this one."], "states": {"about": "All of these are r²SCAN+rVV10's, unless a key names another method. An atom's number is its place in the cell, and a bonded neighbour is any atom within about 1.3 times the sum of the covalent radii, which at a saddle can be a mere contact. Energies count from the surface before the step, with any arriving gas far away. An imaginary wavenumber is from DFT's curvature along a direction that the optimiser's model gave, so its size is a lower limit. Stiff vibrations are the harmonic ones above 1300 cm⁻¹, of the atoms around the reacting bonds alone. A slab's gap and edges are those of the whole thin slab at its k-points, surface states and underside included, so they aren't the material's own. Where a molecule has no bound empty level, its LUMO is a state of its box. The dipole is the whole cell's, and is positive where its positive end is on top.", "in_order": [{"state": "the surface before the step", "is": "a minimum", "lengths_Å": {"F97–Hf55": 1.89}, "bonded_neighbours_Å": {"Hf55": "F97 1.89, F72 2.06, F96 2.09, F70 2.15, F94 2.16, O81 1.96", "F97": "Hf55 1.89"}, "bader_charges_e": {"Hf55": 2.81, "F97": -0.69}, "gap_eV": {"r²SCAN+rVV10": 4.34, "HSE06-D3(BJ)": 5.45}, "band_edges_from_the_vacuum_eV": {"r²SCAN+rVV10": {"highest_filled": -7.09, "lowest_empty": -2.74}, "HSE06-D3(BJ)": {"highest_filled": -7.78, "lowest_empty": -2.34}}, "dipole_e_Å": -0.4}, {"state": "the arriving gas", "is": "a molecule of BC₃H₉", "lengths_Å": {"B98–C103": 1.57}, "bonded_neighbours_Å": {"B98": "C107 1.57, C99 1.57, C103 1.57", "C103": "H106 1.09, H104 1.09, H105 1.10, B98 1.57"}, "bader_charges_e": {"B98": 2.08, "C103": -0.67}, "homo_lumo_gap_eV": {"r²SCAN+rVV10": 6.66, "HSE06-D3(BJ)": 7.56}}, {"state": "the adsorbed complex", "is": "a minimum off the path, the lowest that was found with the gas whole, which may lie at another site", "energy_eV": -0.7, "lengths_Å": {"B98–C103": 1.6, "B98–F77": 1.74, "C107–Hf73": 2.73}, "bonded_neighbours_Å": {"Hf73": "O59 1.95, O63 2.04, O76 2.09, O66 2.17, O67 2.40, F77 2.12, C107 2.73", "F77": "B98 1.74, Hf73 2.12, Hf74 2.56", "B98": "C99 1.58, C103 1.60, C107 1.61, F77 1.74", "C103": "H104 1.09, H106 1.10, H105 1.10, B98 1.60, Hf74 2.81", "C107": "H109 1.09, H110 1.10, H108 1.11, B98 1.61, Hf73 2.73"}, "bader_charges_e": {"Hf73": 2.71, "F77": -0.8, "B98": 2.09, "C103": -0.69, "C107": -0.69, "sum over the atoms from the gas": 0.04}, "gap_eV": {"r²SCAN+rVV10": 4.35, "HSE06-D3(BJ)": 5.46}, "dipole_e_Å": -0.2, "other_bonds_since_the_reactants": "Hf73–C107, Hf74–C103 and F77–B98 formed"}, {"state": "the path's start", "is": "a minimum", "energy_eV": -0.58, "lengths_Å": {"C103–Hf55": 6.13, "B98–F97": 4.72, "B98–C103": 1.58, "F97–Hf55": 1.9}}, {"state": "saddle 1", "is": "a saddle", "energy_eV": 0.02, "lengths_Å": {"C103–Hf55": 2.69, "B98–F97": 1.86, "B98–C103": 1.62, "F97–Hf55": 2.0}, "angles_deg": {"B98–C103–Hf55": 88, "F97–Hf55–C103": 67, "C103–B98–F97": 99, "Hf55–F97–B98": 106}, "imaginary_wavenumber_per_cm": 29, "bonded_neighbours_Å": {"Hf55": "O81 1.98, F97 2.00, F72 2.07, F96 2.07, F70 2.13, F94 2.17, C103 2.69", "F97": "B98 1.86, Hf55 2.00", "B98": "C99 1.58, C107 1.58, C103 1.62, F97 1.86", "C103": "H104 1.09, H105 1.10, H106 1.11, B98 1.62, Hf55 2.69"}, "bader_charges_e": {"Hf55": 2.83, "F97": -0.74, "B98": 2.08, "C103": -0.69}, "gap_eV": {"r²SCAN+rVV10": 4.36, "HSE06-D3(BJ)": 5.46}, "dipole_e_Å": -0.39}, {"state": "intermediate 1", "is": "a minimum", "energy_eV": -0.01, "lengths_Å": {"C103–Hf55": 2.45, "B98–F97": 1.63, "B98–C103": 1.69, "F97–Hf55": 2.06}}, {"state": "saddle 2", "is": "a saddle", "energy_eV": 0.31, "lengths_Å": {"C103–Hf55": 2.26, "B98–F97": 1.42, "B98–C103": 2.38, "F97–Hf55": 2.27}, "angles_deg": {"B98–C103–Hf55": 81, "F97–Hf55–C103": 78, "C103–B98–F97": 94, "Hf55–F97–B98": 107}, "imaginary_wavenumber_per_cm": 147, "bonded_neighbours_Å": {"Hf55": "O81 1.96, F72 2.08, F96 2.14, F70 2.15, F94 2.18, F97 2.27, C103 2.26", "F97": "B98 1.42, Hf55 2.27", "B98": "F97 1.42, C99 1.56, C107 1.56", "C103": "H105 1.09, H104 1.09, H106 1.11, Hf55 2.26"}, "bader_charges_e": {"Hf55": 2.72, "F97": -0.86, "B98": 2.16, "C103": -0.54}, "gap_eV": {"r²SCAN+rVV10": 4.36, "HSE06-D3(BJ)": 5.46}, "dipole_e_Å": 0.11}, {"state": "the path's end", "is": "a minimum", "energy_eV": 0.19, "lengths_Å": {"C103–Hf55": 2.22, "B98–F97": 1.38, "B98–C103": 3.26, "F97–Hf55": 2.44}, "bonded_neighbours_Å": {"Hf55": "O81 1.96, F72 2.08, F70 2.15, F96 2.16, F94 2.19, F97 2.44, C103 2.22", "F97": "B98 1.38, Hf55 2.44", "B98": "F97 1.38, C99 1.54, C107 1.55", "C103": "H105 1.09, H106 1.10, H104 1.10, Hf55 2.22"}, "bader_charges_e": {"Hf55": 2.68, "F97": -0.86, "B98": 2.21, "C103": -0.48}, "gap_eV": {"r²SCAN+rVV10": 4.29, "HSE06-D3(BJ)": 5.31}, "dipole_e_Å": 0.18}, {"state": "the surface after the step", "is": "a minimum", "lengths_Å": {"C103–Hf55": 2.19}, "stiff_vibrations_per_cm": [1424, 1425, 2993, 3075, 3089], "bonded_neighbours_Å": {"Hf55": "O81 1.96, F72 2.06, F96 2.11, F70 2.14, F94 2.18, C103 2.19", "C103": "H104 1.09, H105 1.09, H106 1.10, Hf55 2.19"}, "bader_charges_e": {"Hf55": 2.65, "C103": -0.5}, "gap_eV": {"r²SCAN+rVV10": 4.3, "HSE06-D3(BJ)": 5.33}, "band_edges_from_the_vacuum_eV": {"r²SCAN+rVV10": {"highest_filled": -6.72, "lowest_empty": -2.42}, "HSE06-D3(BJ)": {"highest_filled": -7.34, "lowest_empty": -2.01}}, "dipole_e_Å": -0.19}, {"state": "the leaving gas", "is": "a molecule of BC₂H₆F", "lengths_Å": {"B98–F97": 1.34}, "bonded_neighbours_Å": {"F97": "B98 1.34", "B98": "F97 1.34, C107 1.56, C99 1.56"}, "bader_charges_e": {"F97": -0.85, "B98": 2.21}, "homo_lumo_gap_eV": {"r²SCAN+rVV10": 6.97, "HSE06-D3(BJ)": 7.8}}]}, "structures": {"about": "Positions in Å of the reacting groups and the atoms that hold them, with the vacuum along +z. The minima and saddles are r²SCAN+rVV10's. The slab is periodic in its plane, so two bonded atoms may be printed a cell apart.", "the path's start": "Hf55 4.64 5.49 16.77; F70 6.77 5.55 16.91; F72 5.23 3.51 16.79; O81 3.32 5.16 15.38; F94 3.17 7.04 17.05; F96 5.47 7.12 15.76; F97 4.23 5.27 18.61; B98 -0.26 3.83 18.39; C99 -1.22 5.06 18.55; H100 -1.72 4.96 19.52; H101 -0.68 6.01 18.60; H102 -2.01 5.14 17.80; C103 -0.71 2.59 17.53; H104 0.10 1.95 17.16; H105 -1.26 1.95 18.24; H106 -1.42 2.81 16.72; C107 1.06 3.78 19.22; H108 1.80 4.44 18.74; H109 0.94 4.20 20.22; H110 1.53 2.80 19.30", "saddle 1": "Hf55 4.63 5.53 16.92; F70 6.76 5.40 16.79; F72 5.12 3.52 16.96; O81 3.34 5.21 15.45; F94 3.11 7.06 17.10; F96 5.46 7.07 15.80; F97 5.12 6.41 18.64; B98 3.93 5.75 19.92; C99 3.12 7.05 20.30; H100 2.45 6.82 21.13; H101 3.78 7.85 20.65; H102 2.51 7.46 19.49; C103 3.18 4.65 19.00; H104 3.72 3.72 18.81; H105 2.33 4.33 19.62; H106 2.63 4.96 18.09; C107 4.95 5.15 20.96; H108 5.62 4.40 20.53; H109 5.57 5.92 21.43; H110 4.40 4.66 21.77", "saddle 2": "Hf55 4.62 5.52 16.90; F70 6.76 5.42 16.82; F72 5.15 3.51 16.91; O81 3.35 5.21 15.44; F94 3.11 7.08 17.10; F96 5.49 7.11 15.76; F97 5.45 7.06 18.34; B98 4.96 6.73 19.63; C99 3.94 7.76 20.20; H100 3.43 7.41 21.10; H101 4.50 8.66 20.48; H102 3.20 8.07 19.46; C103 3.62 4.93 18.84; H104 4.08 4.04 19.28; H105 3.13 5.49 19.64; H106 2.76 4.57 18.24; C107 5.93 5.83 20.48; H108 6.50 5.12 19.88; H109 6.65 6.49 20.98; H110 5.41 5.29 21.26", "the path's end": "Hf55 4.63 5.51 16.87; F70 6.77 5.45 16.85; F72 5.17 3.51 16.88; O81 3.33 5.19 15.45; F94 3.16 7.12 17.05; F96 5.50 7.14 15.77; F97 5.57 7.18 18.39; B98 5.18 7.87 19.52; C99 4.37 9.16 19.27; H100 4.09 9.69 20.18; H101 4.96 9.83 18.64; H102 3.47 8.95 18.69; C103 3.73 5.02 18.84; H104 4.49 4.55 19.49; H105 3.29 5.86 19.38; H106 2.94 4.28 18.69; C107 5.65 7.28 20.88; H108 6.30 6.40 20.78; H109 6.17 8.04 21.46; H110 4.78 7.00 21.47"}, "run_times": ["search for a molecule's low forms with the learned potential OrbMol-v2, 2 runs (10 to 13 atoms): 18 to 21 s each on 8 vCPUs (AMD EPYC).", "search for the step's paths with the learned potential PET-MAD and D3(BJ) (110 atoms): 7,137 s on 16 vCPUs (AMD EPYC).", "r²SCAN+rVV10 relaxation, with the learned potential PET-MAD choosing the steps, 12 runs (97 to 110 atoms): 42 to 180 s each on 16 vCPUs (AMD EPYC, AMD EPYC 9755, Intel Xeon).", "r²SCAN+rVV10 single point, with a search for lower electronic states, 17 runs (97 to 110 atoms): 88 to 299 s each on 16 vCPUs (AMD EPYC, AMD EPYC 9755, Intel Xeon, Intel Xeon 6975P-C).", "r²SCAN+rVV10 relaxation of a molecule in the DFT code, with the learned potential PET-MAD choosing the steps, 3 runs (10 to 13 atoms): 30 to 85 s each on 8 vCPUs (AMD EPYC, Intel Xeon).", "r²SCAN+rVV10 single point of a molecule in the DFT code, with a search for lower electronic states, 5 runs (10 to 13 atoms): 42 to 61 s each on 8 vCPUs (AMD EPYC, AMD EPYC 9755, Intel Xeon).", "r²SCAN+rVV10 search for saddles and their ends in the DFT code, with the learned potential PET-MAD choosing the steps, 2 runs (110 atoms): 893 to 1,318 s each on 16 vCPUs (AMD EPYC, Intel Xeon).", "rev-vdW-DF2 single point of a molecule in the DFT code, with a search for lower electronic states, 4 runs (10 to 13 atoms): 19 to 44 s each on 8 vCPUs (AMD EPYC).", "RPBE single point of a molecule in the DFT code, with a search for lower electronic states, 4 runs (10 to 13 atoms): 9 to 26 s each on 8 vCPUs (AMD EPYC).", "HSE06-D3(BJ) single point of a molecule in the DFT code, with a search for lower electronic states, 4 runs (10 to 13 atoms): 22 to 54 s each on 8 vCPUs (AMD EPYC).", "ωB97M-V single point of a molecule in the DFT code, with a search for lower electronic states, 2 runs (10 to 13 atoms): 58 to 81 s each on 8 vCPUs (AMD EPYC).", "rev-vdW-DF2 single point, with a search for lower electronic states, 3 runs (97 to 100 atoms): 62 to 178 s each on 16 vCPUs (AMD EPYC, AMD EPYC 9755).", "RPBE single point, with a search for lower electronic states, 3 runs (97 to 100 atoms): 53 to 106 s each on 16 vCPUs (AMD EPYC, AMD EPYC 9755).", "HSE06-D3(BJ) single point, with a search for lower electronic states, 3 runs (97 to 100 atoms): 20 to 21 s each on one H100.", "ωB97M-V single point, with a search for lower electronic states (97 atoms): 43 s on one H200.", "rev-vdW-DF2 single points on 5 structures in the DFT code, with a search for lower electronic states (110 atoms): 245 s on 16 vCPUs (AMD EPYC).", "RPBE single points on 5 structures in the DFT code, with a search for lower electronic states (110 atoms): 235 s on 16 vCPUs (AMD EPYC).", "HSE06-D3(BJ) single points on 5 structures in the DFT code, with a search for lower electronic states (110 atoms): 98 s on one H100.", "ωB97M-V single points on 5 structures in the DFT code, with a search for lower electronic states (110 atoms): 235 s on one H100.", "r²SCAN+rVV10 force constants by finite differences in the DFT code, 6 runs (97 to 110 atoms): 612 to 2,705 s each on 16 vCPUs (AMD EPYC, Intel Xeon).", "r²SCAN+rVV10 force constants by finite differences in the DFT code, 2 runs (10 to 13 atoms): 194 to 238 s each on 8 vCPUs (AMD EPYC).", "search for bound states with the learned potential PET-MAD and D3(BJ) (110 atoms): 327 s on 16 vCPUs (Intel Xeon).", "search for low forms with the learned potential PET-MAD and D3(BJ), 2 runs (92 to 100 atoms): 1,803 to 3,118 s each on 16 vCPUs (AMD EPYC).", "search for low forms with the learned potential PET-MAD and D3(BJ), 2 runs (92 to 97 atoms): 1,340 to 1,864 s each on 32 vCPUs (AMD EPYC, Intel Xeon).", "ωB97M-V single point, with a search for lower electronic states, 2 runs (97 to 100 atoms): 52 to 63 s each on one H100.", "r²SCAN+rVV10 relaxation of a molecule in the DFT code, with the learned potential OrbMol-v2 choosing the steps, 2 runs (10 to 13 atoms): 19 to 30 s each on 16 vCPUs (AMD EPYC).", "a run of the DFT code that needed more memory, 2 runs (10 to 13 atoms): 47 to 98 s each on 8 vCPUs (AMD EPYC).", "ωB97M-V single point of a molecule in the DFT code, with a search for lower electronic states, 2 runs (10 to 13 atoms): 16 to 26 s each on one H200."]}